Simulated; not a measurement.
{"formula": "Ti4PTe5", "space_group": "C2/m", "property": "plasma frequency and Fermi velocity", "method": {"name": "r²SCAN", "program": "The DFT code and BoltzTraP2 26.3.1", "known_error": "In our tests on 28 metals, its plasma frequencies missed the measured ones by 13% in the median and were mostly too high, most of all in the magnets Fe and FeSn, at 1.7 and 2.6 times the measured."}, "notes": ["BoltzTraP2 interpolated the bands from 6132 irreducible k-points. The sums over the Fermi surface are at 300 K, without spin–orbit coupling. The plasma frequency is Drude's, unscreened. All electrons are taken to have one mean free path λ, which isn't calculated. Correlations that make electrons heavier are left out."], "values": {"plasma_frequency_eV": 2.08, "rms_fermi_velocity_1e5_m_per_s": 2.99, "resistivity_times_mean_free_path_1e-16_ohm_m2": 36.2, "lowest_plasma_frequency_eV": 1.23, "highest_plasma_frequency_eV": 3.01, "resistivity_times_mean_free_path_along_best_axis_1e-16_ohm_m2": 17.6, "resistivity_times_mean_free_path_along_worst_axis_1e-16_ohm_m2": 96.9}, "structure": {"cell": {"a": 16.902, "b": 3.699, "c": 7.767, "beta": 102.26}, "sites": [["Ti", "4i", 0.145, 0, 0.072], ["Ti", "4i", 0.498, 0, 0.2124], ["P", "2a", 0, 0, 0], ["Te", "2c", 0, 0, 0.5], ["Te", "4i", 0.3287, 0, 0.1736], ["Te", "4i", 0.3376, 0, 0.6631]], "relaxed_in": "r²SCAN", "starting_structure": "a calculated one from the Alexandria database"}, "ground_state": {"method": "r²SCAN", "program": "dft", "energy_above_hull_meV_per_atom": 50, "magnetic_order": "none"}, "notes_on_the_results": {"notes": ["The plasma frequency is 3.01 eV along b, 1.54 at 8° from a and 1.23 at 8° from the normal to the ab plane, with a root mean square of 2.08. On their own k-mesh, these sums have 0.44 states per eV and atom at the Fermi level.", "The resistivity times λ is 17.6 × 10⁻¹⁶ Ω m² along b, 63.5 at 5° from a and 96.9 at 5° from the normal to the ab plane, with a harmonic mean of 36.2."]}, "run_times": {"this_property": ["r²SCAN single point with band energies, 13 runs (10 atoms, 192 k-points): from 10 s (bands at 262 k-points) to 47 s (bands at 1,533 k-points) on 16 vCPUs (AMD EPYC), summing to 5.6 min.", "BoltzTraP2, band interpolation and Boltzmann transport, 4 runs (10 atoms): from 2 s (6 bands, 104 irreducible k-points) to 17 s (7 bands, 2,018 irreducible k-points) on 4 vCPUs (Intel Xeon), summing to 26 s.", "BoltzTraP2, band interpolation and Boltzmann transport (10 atoms, 7 bands, 6,132 irreducible k-points): 2.1 min on 32 vCPUs (AMD EPYC).", "Together these used 2.6 vCPU-hours."]}}